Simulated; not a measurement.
{"formula": "Rb2MgSnTe4", "space_group": "I-42m", "property": "electric field gradients and quadrupole couplings", "method": {"name": "r²SCAN+rVV10", "program": "dft", "known_error": "In our tests on 74 crystals, 83 quadrupole couplings of various elements lay typically 10% from the measured ones, and within 25% four times in five, though small ones can be far off."}, "notes": ["The gradients are for atoms at rest. Vzz is the tensor's principal value of largest size. A coupling is the size of eQVzz/h, for the isotope's tabulated quadrupole moment Q (Stone, IAEA, INDC(NDS)-0833, 2021).", "Spin–orbit coupling is left out, which can move the gradients at and beside Sn and Te. In our tests it moved some heavy elements' by next to nothing, and Bi's in Bi₂Se₃ by over half.", "The remaining notes are on the crystal's structure and ground state.", "The gap in r²SCAN+rVV10 is typically 20 to 30% too narrow, by our tests.", "With spin–orbit coupling a gap in r²SCAN+rVV10 is usually too narrow, so it needn't be nearer the real one than the gap without."], "structure": {"cell": {"a": 8.836, "c": 7.323}, "sites": [["Rb", "4c", 0, 0.5, 0], ["Mg", "2a", 0, 0, 0], ["Sn", "2b", 0, 0, 0.5], ["Te", "8i", 0.1704, 0.1704, 0.2571]], "relaxed_in": "r²SCAN+rVV10", "starting_structure": "a calculated one, made by putting other elements into a structure from the Materials Project or the Crystallography Open Database and relaxing it with the learned potential PET-OMat"}, "values": {"sites": {"Rb": {"Vzz_1e21_V_per_m2": 4.54, "asymmetry": 0.08, "isotope": "87Rb", "quadrupole_coupling_size_MHz": 14.7, "highest_NQR_line_MHz": 7.33}, "Mg": {"Vzz_1e21_V_per_m2": -0.48, "asymmetry": 0.0, "Vzz_axis": "along c", "isotope": "25Mg", "quadrupole_coupling_size_MHz": 2.29, "highest_NQR_line_MHz": 0.688}, "Sn": {"Vzz_1e21_V_per_m2": -1.58, "asymmetry": 0.0}, "Te": {"Vzz_1e21_V_per_m2": 50.2, "asymmetry": 0.33}}}, "ground_state": {"method": "r²SCAN+rVV10", "program": "dft", "energy_above_hull_meV_per_atom": 0, "magnetic_order": "none"}, "run_times": {"this_property": ["r²SCAN+rVV10 single point with electric field gradients (8 atoms, 5×5×5 k-mesh): 27 s on 4 vCPUs (Intel Xeon)."]}}